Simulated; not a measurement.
{"material": "amorphous In₂Ti₂O₇ on Si", "family": "amorphous insulators on silicon, germanium and other cubic channels", "design": {"channel": "Si", "host": "Ti", "guest": "In", "share": 0.5, "nitrogen": 0}, "what": "one cell of amorphous In₂Ti₂O₇", "formula": "In20Ti20O70", "method": "Quenched from the melt with the learned potential PET-MAD, which also gave the vibrations, and relaxed with its cell in r²SCAN (our DFT code). The gap with vibrations is from one snapshot, so its difference from the gap at rest is noisy. A gap is at Γ. It passes over one filled level for every 20 anions, and up to as many empty ones that are spread over fewer than ten atoms. The optical permittivity is from r²SCAN in VASP.", "check_against_measurements": {"summary": "This method failed its check, against internal photoemission from one group on 12 channels and photoemission from seven groups on silicon. Between channels, a change in the insulator's conduction edge over the channel's valence edge was 0.68 eV off (root mean square), where 0.5 was allowed and predicting no change gives 0.70. A change of insulator was 0.69 eV off for electrons, against 0.64, and 0.87 for holes, against 0.92. Without silica, both were about twice as far off as predicting no change. Against internal photoemission, the conduction edges of insulators other than silica lay 0.5 eV too low on silicon, on average, and 0.5 eV too high on germanium. Barriers for holes were 0.7 eV too high on average, and Al₂O₃'s and HfO₂'s on silicon 0.9 to 2.3 eV too high. Nine of the alloy channels weren't compared, SiGe among them. The channel's gap, which the barrier for electrons subtracts, is unchecked, as are the density, the permittivity and the bonds.", "properties": {}}, "caveats": ["By our own rule, a cell is partly crystallised if its cations' strongest Bragg peak is over half a perfect crystal's. Glassy ones have 0.15 to 0.4 of it, and some lie between.", "The hybrid's gaps of these glasses can miss those of real films by about 2 eV either way. Silica's is 9.9 eV against a measured 8.9 (Afanas'ev and Stesmans, 2000)."], "quench_ps": 15.0, "partly_crystallised": false, "density_g_cm3": 5.058, "optical_permittivity_zz": 4.57, "gap_ev": {"r2scan": 3.074, "hse06": 4.121, "dielectric_dependent_pbe0": 4.571, "dielectric_dependent_pbe0_with_vibrations": 4.402}, "cations": {"In": {"anions_around": 5.45, "median_bond_angstrom": 2.134}, "Ti": {"anions_around": 5.6, "median_bond_angstrom": 1.934}}, "largest_force_left_ev_angstrom": 0.04, "structure_from_learned_potential": {"lattice_angstrom": [[11.279, 0.0, 0.0], [0.0, 11.279, 0.0], [0.0, 0.0, 11.279]], "sites_fractional": [["In", 0.1775, 0.146, 0.8288], ["O", 0.3935, 0.0389, 0.4198], ["O", 0.3817, 0.8592, 0.9833], ["Ti", 0.7464, 0.416, 0.1214], ["O", 0.9607, 0.6272, 0.7255], ["Ti", 0.0399, 0.2501, 0.4472], ["O", 0.297, 0.2816, 0.7855], ["O", 0.7748, 0.0313, 0.6668], ["Ti", 0.5249, 0.821, 0.6956], ["O", 0.1144, 0.3096, 0.5913], ["O", 0.6794, 0.4794, 0.9846], ["O", 0.8121, 0.5545, 0.2157], ["O", 0.5465, 0.1376, 0.6633], ["Ti", 0.5353, 0.5641, 0.7927], ["O", 0.7686, 0.0561, 0.9222], ["In", 0.9835, 0.5158, 0.268], ["O", 0.3733, 0.3424, 0.0231], ["Ti", 0.7543, 0.4013, 0.855], ["O", 0.8808, 0.4343, 0.5856], ["O", 0.6497, 0.7562, 0.08], ["Ti", 0.4866, 0.0079, 0.2876], ["O", 0.189, 0.4737, 0.77], ["O", 0.3815, 0.8957, 0.6923], ["Ti", 0.8965, 0.5872, 0.5794], ["O", 0.0291, 0.3651, 0.3464], ["In", 0.7942, 0.6958, 0.8256], ["O", 0.4809, 0.849, 0.2515], ["In", 0.2812, 0.6218, 0.7018], ["O", 0.2552, 0.6399, 0.3669], ["Ti", 0.2616, 0.9674, 0.0569], ["O", 0.926, 0.1854, 0.55], ["O", 0.2074, 0.0519, 0.6465], ["Ti", 0.2574, 0.4092, 0.9178], ["In", 0.402, 0.5385, 0.4194], ["Ti", 0.1433, 0.7112, 0.4418], ["O", 0.0209, 0.9099, 0.6175], ["In", 0.9292, 0.295, 0.6936], ["In", 0.9465, 0.0084, 0.9065], ["O", 0.6722, 0.2222, 0.4579], ["O", 0.767, 0.6047, 0.4578], ["O", 0.6088, 0.5192, 0.203], ["O", 0.8989, 0.6615, 0.9736], ["In", 0.4441, 0.1711, 0.0439], ["O", 0.9278, 0.8884, 0.131], ["O", 0.4625, 0.6622, 0.6762], ["Ti", 0.6755, 0.5065, 0.3584], ["In", 0.5848, 0.3115, 0.5979], ["O", 0.9744, 0.1444, 0.0399], ["O", 0.7932, 0.7387, 0.6267], ["O", 0.5872, 0.839, 0.5512], ["In", 0.3094, 0.6862, 0.9999], ["In", 0.9454, 0.0647, 0.1975], ["O", 0.5843, 0.185, 0.908], ["In", 0.4525, 0.4457, 0.1469], ["O", 0.4002, 0.5558, 0.8877], ["O", 0.9579, 0.0883, 0.3733], ["In", 0.7836, 0.0785, 0.4775], ["O", 0.1725, 0.163, 0.4021], ["O", 0.792, 0.2911, 0.9888], ["O", 0.1264, 0.9682, 0.8873], ["O", 0.0129, 0.6107, 0.4623], ["Ti", 0.9712, 0.2998, 0.9896], ["Ti", 0.0812, 0.838, 0.1961], ["O", 0.4235, 0.632, 0.1392], ["O", 0.1963, 0.7201, 0.8357], ["O", 0.638, 0.0404, 0.3365], ["O", 0.9381, 0.3982, 0.1115], ["O", 0.7415, 0.3631, 0.2977], ["Ti", 0.7089, 0.7686, 0.4566], ["In", 0.3893, 0.0654, 0.6026], ["O", 0.3558, 0.4022, 0.3], ["O", 0.7732, 0.1452, 0.1884], ["O", 0.7338, 0.2785, 0.7413], ["O", 0.8165, 0.8952, 0.4746], ["O", 0.5172, 0.4247, 0.7245], ["Ti", 0.5526, 0.7129, 0.2169], ["O", 0.9229, 0.4127, 0.8554], ["In", 0.3411, 0.231, 0.3694], ["In", 0.0484, 0.5911, 0.8826], ["O", 0.3044, 0.0923, 0.9524], ["In", 0.8287, 0.7265, 0.1401], ["O", 0.1176, 0.8604, 0.3655], ["In", 0.1829, 0.8775, 0.7312], ["O", 0.5786, 0.037, 0.0844], ["O", 0.2041, 0.7486, 0.5871], ["O", 0.3703, 0.26, 0.5522], ["O", 0.5839, 0.9531, 0.8034], ["Ti", 0.8625, 0.8902, 0.6483], ["O", 0.7135, 0.5352, 0.7689], ["O", 0.3076, 0.4933, 0.57], ["Ti", 0.6997, 0.1497, 0.0337], ["O", 0.5666, 0.4351, 0.4569], ["O", 0.8768, 0.8658, 0.8109], ["O", 0.9942, 0.1753, 0.8165], ["O", 0.1264, 0.9979, 0.1599], ["Ti", 0.6543, 0.0983, 0.7803], ["O", 0.0189, 0.6868, 0.222], ["O", 0.6148, 0.2939, 0.1273], ["In", 0.5634, 0.8794, 0.9757], ["O", 0.1959, 0.8018, 0.0938], ["O", 0.486, 0.1908, 0.2614], ["In", 0.1014, 0.0064, 0.4808], ["O", 0.1858, 0.5357, 0.0001], ["O", 0.5487, 0.6467, 0.3764], ["O", 0.358, 0.0348, 0.1657], ["Ti", 0.2596, 0.3538, 0.6434], ["O", 0.1349, 0.3108, 0.9574], ["O", 0.6047, 0.7332, 0.8314], ["Ti", 0.6523, 0.2129, 0.2885], ["O", 0.7149, 0.7704, 0.2959]]}, "structure_after_r2scan": {"lattice_angstrom": [[11.119, -0.143, -0.046], [-0.143, 11.508, -0.233], [-0.046, -0.233, 11.227]], "sites_fractional": [["In", 0.1834, 0.1477, 0.8277], ["O", 0.3925, 0.0418, 0.4178], ["O", 0.3798, 0.8584, 0.9776], ["Ti", 0.7556, 0.4081, 0.1239], ["O", 0.963, 0.6325, 0.728], ["Ti", 0.0367, 0.2456, 0.4427], ["O", 0.2998, 0.2848, 0.787], ["O", 0.7752, 0.0365, 0.6668], ["Ti", 0.5127, 0.8189, 0.6993], ["O", 0.1137, 0.3019, 0.5934], ["O", 0.6943, 0.4781, 0.9966], ["O", 0.8231, 0.5527, 0.2138], ["O", 0.5476, 0.1386, 0.6617], ["Ti", 0.5252, 0.5667, 0.79], ["O", 0.7677, 0.0581, 0.9166], ["In", 0.9912, 0.5109, 0.2761], ["O", 0.3774, 0.3422, 0.0228], ["Ti", 0.761, 0.4082, 0.8589], ["O", 0.8779, 0.4422, 0.5955], ["O", 0.64, 0.7579, 0.0833], ["Ti", 0.4818, 0.0084, 0.2852], ["O", 0.1974, 0.4713, 0.769], ["O", 0.3722, 0.897, 0.6851], ["Ti", 0.9032, 0.5886, 0.5767], ["O", 0.0343, 0.3586, 0.3463], ["In", 0.7946, 0.6994, 0.8192], ["O", 0.4799, 0.8506, 0.261], ["In", 0.254, 0.6225, 0.6814], ["O", 0.2761, 0.6468, 0.3752], ["Ti", 0.2577, 0.9647, 0.049], ["O", 0.9062, 0.2049, 0.5371], ["O", 0.208, 0.0556, 0.6458], ["Ti", 0.2638, 0.4105, 0.916], ["In", 0.4089, 0.536, 0.4295], ["Ti", 0.1453, 0.7087, 0.4206], ["O", 0.0139, 0.9242, 0.6154], ["In", 0.9306, 0.3007, 0.6918], ["In", 0.9449, 0.0195, 0.8867], ["O", 0.666, 0.2236, 0.4573], ["O", 0.7749, 0.6028, 0.4531], ["O", 0.6076, 0.5145, 0.2071], ["O", 0.897, 0.6671, 0.9724], ["In", 0.447, 0.175, 0.0502], ["O", 0.926, 0.8717, 0.1567], ["O", 0.4417, 0.6625, 0.6833], ["Ti", 0.6777, 0.5021, 0.3577], ["In", 0.5831, 0.3127, 0.6003], ["O", 0.9768, 0.1413, 0.0388], ["O", 0.7961, 0.7356, 0.6211], ["O", 0.5839, 0.8295, 0.5608], ["In", 0.3105, 0.6874, 0.9965], ["In", 0.9494, 0.0567, 0.1953], ["O", 0.5837, 0.1808, 0.9111], ["In", 0.4403, 0.459, 0.1475], ["O", 0.4108, 0.5502, 0.9047], ["O", 0.9593, 0.0787, 0.3764], ["In", 0.7767, 0.0765, 0.4757], ["O", 0.1733, 0.1625, 0.3979], ["O", 0.7972, 0.289, 0.9834], ["O", 0.125, 0.9723, 0.8804], ["O", 0.0235, 0.5954, 0.4615], ["Ti", 0.9763, 0.295, 0.9914], ["Ti", 0.0846, 0.8335, 0.1987], ["O", 0.4173, 0.638, 0.1469], ["O", 0.1945, 0.7188, 0.8312], ["O", 0.6395, 0.0439, 0.3317], ["O", 0.9448, 0.3928, 0.1173], ["O", 0.7473, 0.3642, 0.3014], ["Ti", 0.702, 0.7556, 0.4601], ["In", 0.3896, 0.0637, 0.6014], ["O", 0.3554, 0.4031, 0.3017], ["O", 0.7832, 0.1474, 0.1905], ["O", 0.73, 0.2884, 0.7434], ["O", 0.8008, 0.8935, 0.476], ["O", 0.4987, 0.4311, 0.7131], ["Ti", 0.5502, 0.7175, 0.2258], ["O", 0.9315, 0.4172, 0.8598], ["In", 0.342, 0.2359, 0.3685], ["In", 0.0471, 0.5904, 0.8858], ["O", 0.3049, 0.0939, 0.9557], ["In", 0.8183, 0.7176, 0.1371], ["O", 0.1349, 0.8645, 0.3636], ["In", 0.178, 0.8759, 0.7268], ["O", 0.5835, 0.0377, 0.0844], ["O", 0.1815, 0.7522, 0.5798], ["O", 0.376, 0.2619, 0.552], ["O", 0.5759, 0.9541, 0.8032], ["Ti", 0.856, 0.8946, 0.6417], ["O", 0.7029, 0.5357, 0.7808], ["O", 0.2923, 0.4872, 0.5601], ["Ti", 0.705, 0.1491, 0.0366], ["O", 0.5696, 0.4374, 0.4601], ["O", 0.8696, 0.8688, 0.806], ["O", 0.9965, 0.1828, 0.8123], ["O", 0.126, 0.9924, 0.1572], ["Ti", 0.6495, 0.0957, 0.7821], ["O", 0.0563, 0.6802, 0.2492], ["O", 0.6246, 0.2849, 0.1275], ["In", 0.565, 0.8806, 0.9761], ["O", 0.1886, 0.8016, 0.0805], ["O", 0.4852, 0.1906, 0.2586], ["In", 0.1089, 0.007, 0.4773], ["O", 0.1874, 0.5372, 0.9973], ["O", 0.5529, 0.6518, 0.3869], ["O", 0.3594, 0.0276, 0.1621], ["Ti", 0.2632, 0.3525, 0.643], ["O", 0.1399, 0.3122, 0.9593], ["O", 0.6019, 0.7373, 0.8281], ["Ti", 0.6555, 0.2129, 0.29], ["O", 0.7152, 0.7599, 0.2961]]}, "run_times": ["r²SCAN and HSE06 on the channel's crystal in our DFT code (8 atoms): 26 s on 16 vCPUs (Intel Xeon).", "melt, quench and vibrations of the glass with PET-MAD, 6 runs (110 atoms): 2,303 to 4,123 s each on 4 vCPUs (AMD EPYC).", "r²SCAN relaxation of the glass in our DFT code, 6 runs (110 atoms): 194 to 642 s each on 16 vCPUs (AMD EPYC).", "levels of the glass in our DFT code, once with HSE06 and twice with dielectric-dependent PBE0, 6 runs (110 atoms): 297 to 494 s each on 16 vCPUs (AMD EPYC).", "melt and quench of the insulator on the channel with PET-MAD, 10 runs (225 atoms): 686 to 1,303 s each on 16 vCPUs (AMD EPYC, Intel Xeon).", "r²SCAN relaxation of the stack in our DFT code, 10 runs (225 atoms): 194 to 489 s each on 16 vCPUs (AMD EPYC, Intel Xeon)."]}